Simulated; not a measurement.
{"formula": "Cu3Ni4NbO12", "space_group": "Im-3", "property": "electric field gradients and quadrupole couplings", "method": {"name": "r²SCAN+U (U = 3 eV on Cu and 2.4 eV on Ni)", "program": "our DFT code", "known_error": "In our tests on 74 crystals, none a known magnet or with a U, 83 quadrupole couplings lay typically 10% from the measured ones, but small ones can be far off, and in four salts with nearly degenerate d orbitals Fe's Mössbauer splittings were mostly 1.6 to 3 times too large."}, "notes": ["The gradients are for atoms at rest. Vzz is the tensor's principal value of largest size. A coupling is the size of eQVzz/h, for the isotope's tabulated quadrupole moment Q (Stone, IAEA, INDC(NDS)-0833, 2021).", "The gradient at Ni is less sure than the known error says. In our repeats of gradients over 0.3 × 10²¹ V/m² that passed our other checks, our DFT code's and VASP's sizes differed by over a quarter at 17 of 48 sites of Ni and 12 of 44 of Ir, against 4% of all others.", "The gradients are those of the magnetic state, whose order, uneven filling of the orbitals or slight distortion can give a site a gradient or an asymmetry that the structure's symmetry forbids. Where it makes a site's atoms differ, the largest is given. An NQR line leaves out the hyperfine field of that order, which would split it.", "The remaining notes are on the crystal's structure and ground state.", "r²SCAN+U can choose the wrong magnetic order, or give one to a crystal that really has none."], "caution": "Some of these results are doubtful; see the notes after them.", "values": {"sites": {"Cu": {"Vzz_1e21_V_per_m2": -8.34, "asymmetry": 0.78, "Vzz_axis": "along ⟨100⟩", "isotope": "63Cu", "quadrupole_coupling_size_MHz": 44.3, "highest_NQR_line_MHz": 24.3}, "Ni": {"Vzz_1e21_V_per_m2": -0.58, "asymmetry": 0.0, "isotope": "61Ni", "quadrupole_coupling_size_MHz": 2.26, "highest_NQR_line_MHz": 1.13}, "Nb": {"Vzz_1e21_V_per_m2": 0.0}, "O": {"Vzz_1e21_V_per_m2": -5.93, "asymmetry": 0.85, "isotope": "17O", "quadrupole_coupling_size_MHz": 3.67, "highest_NQR_line_MHz": 0.995}}}, "structure": {"cell": {"a": 7.14}, "sites": [["Cu", "6b", 0, 0.5, 0.5], ["Ni", "8c", 0.25, 0.25, 0.25], ["Nb", "2a", 0, 0, 0], ["O", "24g", 0, 0.1667, 0.287]], "relaxed_in": "r²SCAN+U (U = 3 eV on Cu and 2.4 eV on Ni)", "starting_structure": "a calculated one from the Open Quantum Materials Database"}, "ground_state": {"method": "r²SCAN+U", "program": "our DFT code", "energy_above_hull_meV_per_atom": 180, "magnetic_order": "ferromagnetic"}, "notes_on_the_results": {"notes": ["By Löwdin's projections, Cu's d orbitals hold 9.29 electrons, and dxy + dx²−y² − (dxz + dyz)/2 − dz² is −0.60, with z along the axis of Vzz. These counts move charge from anions to cations, so they compare only between sites with like neighbours, and to about 0.03 electron. A positive imbalance makes Vzz more positive, but uneven p orbitals, which aren't counted, often outweigh it.", "At Ni and O, a coarser mesh of k-points may change the gradient by up to a quarter, or by 0.04 × 10²¹ V/m² where it is small.", "Where the asymmetry is near 1, Vzz's sign and axis say little.", "The remaining notes are on the crystal's structure and ground state.", "The Ni ions lie on a symmetry axis and, by a rough count from the net moment, may have their d level partly filled, and no run started from a Jahn–Teller distortion that alternates from ion to ion. So r²SCAN+U could have missed a gap that needs such a distortion, or an order of the orbitals or charges.", "The electrons with a U may settle in several states, and this is the lowest that a search found in this cell.", "The crystal comes out as a metal with its U, which suits insulators: a U favours moments, and an order of charges or orbitals that would open a gap can be missed."]}, "run_times": {"this_property": ["Our DFT code, r²SCAN+U single point with electric field gradients, 2 runs (20 atoms, spin-polarised): 25 s (8×8×8 k-mesh) and 50 s (11×11×11 k-mesh) on 16 vCPUs (AMD EPYC).", "Our DFT code, r²SCAN+U single point (20 atoms, 8×8×8 k-mesh, spin-polarised): 28 s on 16 vCPUs (AMD EPYC).", "Together these used 27 vCPU-minutes."]}}